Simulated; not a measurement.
{"formula": "C20H16Cu2N4O21V8", "space_group": "P-1", "property": "magnetic ordering temperature, exchange couplings and magnons", "method": {"name": "r²SCAN+rVV10 fit to collinear orders' energies, with a classical Monte Carlo", "program": "The DFT code and UppASD 6.0.2", "known_error": "On insulators in our tests, it came within a quarter of the measured ordering temperature for 8 of 17, and was mostly too high."}, "notes": ["These values belong to the calculated collinear order, which may well not be the real one, and another order would have others.", "The couplings are from the energies of collinear orders, with the relaxed crystal held. 24 runs were made, in cells of up to 142 atoms. The k-meshes have 12 to 32 points.", "This fit gave KCuF₃ five times its measured temperature, so with spins on Cu its temperatures may be far too high.", "The model leaves out anisotropy, which can hold a collinear order against a small gain.", "The Curie–Weiss temperature is much rougher than an ordering temperature, and can have the wrong sign where couplings compete.", "A coupling's neighbours are the number of such pairs that an atom of its first site has, on average.", "With the same couplings, quantum spins S would have mean-field and Curie–Weiss temperatures (S + 1)/S times as large as these classical ones.", "An element's sites are numbered as they come in the structure.", "The remaining notes are on the crystal's structure and ground state.", "r²SCAN binds monovalent Cu in oxides too weakly against divalent Cu and the metal, by about 0.1 eV for each Cu atom in our test against measurement. So it makes Cu₂O unstable against CuO and Cu, though the real one is stable.", "Without a U, the gap in r²SCAN+rVV10 of a compound with moments on an open d shell can be several times too narrow.", "r²SCAN+rVV10 can choose the wrong magnetic order, or give one to a crystal that really has none."], "caution": "Some of these results are doubtful; see the notes after them.", "structure": {"cell": {"a": 7.981, "b": 9.488, "c": 11.527, "alpha": 86.08, "beta": 72.51, "gamma": 73.25}, "sites": [["N", "2i", 0.3505, 0.5481, 0.3216], ["N", "2i", 0.4398, 0.4146, 0.8926], ["H", "2i", -0.0084, 0.6977, 0.0613], ["H", "2i", 0.1039, 0.6247, 0.4534], ["H", "2i", 0.1207, 0.4679, 0.1636], ["H", "2i", 0.1542, 0.737, 0.8466], ["H", "2i", 0.178, 0.4292, 0.599], ["H", "2i", 0.2974, 0.743, 0.6622], ["H", "2i", 0.4106, 0.2903, 0.0472], ["H", "2i", 0.4871, 0.2411, 0.5396], ["Cu", "2i", 0.3161, 0.7076, 0.2043], ["V", "2i", 0.1118, 0.0839, 0.6224], ["V", "2i", 0.1284, 0.1751, 0.319], ["V", "2i", 0.1997, 0.0046, 0.0359], ["V", "2i", 0.4696, 0.0288, 0.7535], ["C", "2i", 0.1171, 0.6173, 0.013], ["C", "2i", 0.1884, 0.4912, 0.0709], ["C", "2i", 0.2082, 0.6401, 0.8936], ["C", "2i", 0.2338, 0.5404, 0.4308], ["C", "2i", 0.2775, 0.4304, 0.5115], ["C", "2i", 0.3498, 0.391, 0.0068], ["C", "2i", 0.3712, 0.5369, 0.8356], ["C", "2i", 0.4314, 0.6643, 0.6352], ["C", "2i", 0.4476, 0.3272, 0.4782], ["C", "2i", 0.4846, 0.5533, 0.7125], ["O", "1a", 0, 0, 0], ["O", "2i", 0.0324, 0.3468, 0.3175], ["O", "2i", 0.0585, 0.7914, 0.284], ["O", "2i", 0.0593, 0.9224, 0.6272], ["O", "2i", 0.1458, 0.1177, 0.1543], ["O", "2i", 0.1559, 0.147, 0.4783], ["O", "2i", 0.3066, 0.8377, 0.068], ["O", "2i", 0.3162, 0.0483, 0.6678], ["O", "2i", 0.3394, 0.0738, 0.9091], ["O", "2i", 0.3897, 0.1448, 0.2575], ["O", "2i", 0.4018, 0.861, 0.2944]], "relaxed_in": "r²SCAN+rVV10", "starting_structure": "a measured one from the Crystallography Open Database"}, "values": {"curie_temperature_K": null, "mean_field_temperature_K": null, "curie_weiss_temperature_K": -31, "model_keeps_the_order": false, "magnon_bandwidth_meV": null, "mean_spins_with_what_they_induce_μB": {"Cu": 1.0, "V2": 1.0}, "chief_couplings": [{"pair": "Cu–V2", "distance_Å": 4.41, "neighbours": 1, "spins": "opposed", "J_meV": -6.9}, {"pair": "Cu–V2", "distance_Å": 5.64, "neighbours": 1, "spins": "opposed", "J_meV": -0.16}, {"pair": "Cu–V2", "distance_Å": 6.57, "neighbours": 1, "spins": "opposed", "J_meV": -0.36}, {"pair": "Cu–V2", "distance_Å": 7.39, "neighbours": 1, "spins": "opposed", "J_meV": 0.11}, {"pair": "Cu–V2", "distance_Å": 7.74, "neighbours": 1, "spins": "opposed", "J_meV": -0.22}, {"pair": "Cu–V2", "distance_Å": 8.33, "neighbours": 1, "spins": "opposed", "J_meV": -0.18}, {"pair": "V2–V2", "distance_Å": 5.44, "neighbours": 1, "spins": "parallel", "J_meV": -0.64}, {"pair": "V2–V2", "distance_Å": 7.12, "neighbours": 1, "spins": "parallel", "J_meV": -0.63}, {"pair": "V2–V2", "distance_Å": 7.98, "neighbours": 2, "spins": "parallel", "J_meV": 0.41}, {"pair": "V2–V2", "distance_Å": 8.08, "neighbours": 1, "spins": "parallel", "J_meV": 0.84}, {"pair": "V2–V2", "distance_Å": 8.13, "neighbours": 1, "spins": "parallel", "J_meV": -0.9}, {"pair": "Cu–Cu", "distance_Å": 5.82, "neighbours": 1, "spins": "parallel", "J_meV": -0.51}, {"pair": "Cu–Cu", "distance_Å": 7.98, "neighbours": 2, "spins": "parallel", "J_meV": -0.32}, {"pair": "Cu–Cu", "distance_Å": 8.43, "neighbours": 1, "spins": "parallel", "J_meV": 1.28}]}, "ground_state": {"method": "r²SCAN+rVV10", "program": "dft", "energy_above_hull_meV_per_atom": 176, "magnetic_order": "ferrimagnetic"}, "notes_on_the_results": {"notes": ["Those differ slightly, which adds to the error of any difference between the runs, and can by itself fail a check.", "They are fitted to E = −Σ J e·e over pairs of unit vectors, so a positive J favours parallel spins. There are 16 couplings, out to 8.4 Å, which take in those of longer bonds. Of the couplings, 2 are too small to tell from none, and taken as none. The fit misses the energies by 0.08 meV per spin, where those energies span 8.1 meV per spin.", "All of one atom's couplings add up to: Cu +7.84, V2 +7.19 meV. In such a sum each counts as positive where it favours this order. In the model, parallel spins lie 7.7 meV per spin above this order, with the structure held.", "Cooled in UppASD, the model ends in a spiral or canted state, 0.52 meV per spin below this order. That gain is 12.1% of the cooled state's energy. In that state the Cu–Cu pairs at 5.82 Å that are parallel in this order have a mean cosine of −1.00, and the V2–V2 pairs at 7.12 Å that are parallel in this order have a mean cosine of −0.99.", "In a classical Monte Carlo (UppASD) the cooled state orders at 6.5 K, against 33 K in mean field. Since that state isn't the collinear order that was calculated, neither of its temperatures is given as a value. In one direction the order has next to no stiffness, so the Monte Carlo's figure depends much on the shape of the sample that was simulated, and isn't given as a value."]}, "run_times": {"this_property": ["r²SCAN+rVV10 single point, 9 runs (spin-polarised): from 45 s (71 atoms, 32 k-points) to 2.6 min (142 atoms, 12 k-points) on 16 vCPUs (Intel Xeon), summing to 18 min.", "r²SCAN+rVV10 single point, 15 runs (spin-polarised): from 2.5 min (71 atoms, 32 k-points) to 13 min (142 atoms, 12 k-points) on 16 vCPUs, summing to 96 min.", "UppASD, classical Heisenberg Monte Carlo temperature scan with the model's ground state (4 spins and 22 couplings per cell, supercells of some thousands of spins): 21 s on 16 vCPUs (Intel Xeon).", "Together these used 31 vCPU-hours."]}}